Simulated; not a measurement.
{"formula": "ScRhIrIn", "space_group": "F-43m", "property": "relaxed structure and formation energy", "method": {"name": "r²SCAN", "program": "our DFT code", "known_error": "On alloys and other crystals with few anions or none in our tests, it missed measured formation enthalpies by 0.05 eV per atom and volumes by 1.5% on average. Its competing phases and elements may have used one too. Put on one zero, their energies agreed within 0.13 meV per atom in nine of ten, but about one magnetic run in fifty ended in another state."}, "notes": ["A learned potential took the relaxation's first steps, and DFT finished it. No distortion of lower symmetry was looked for, except any that an order of spins or orbitals brings, so the crystal may be unstable against one.", "The values with spin–orbit coupling rest on a further run, with no atom moved. All the others leave it out. In our tests on six compounds, our DFT code and VASP differed by 0.01 eV per atom on average in the coupling's effect on the formation energy.", "The hull is built from a list of measured and predicted phases of these elements, in the same method. Most of those were relaxed by a learned potential and then loosely by DFT, which in a few left the potential's cell as it was.", "In our tests the cohesive energies of 22 transition metals missed by 0.4 eV per atom on average, and a compound carries its elements' errors in proportion.", "The states at the Fermi level are averaged over about 0.1 eV.", "Our list of phases has no other structure of this formula, so none was compared."], "values": {"formation_energy_eV_per_atom": -0.837, "energy_above_hull_meV_per_atom": 0, "cohesive_energy_eV_per_atom": 5.58, "band_gap_eV": 0.0, "states_at_fermi_level_per_eV_per_atom": 0.21, "unenhanced_sommerfeld_coefficient_mJ_per_K2_per_mol_of_atoms": 0.48, "density_g_per_cm3": 11.49, "volume_Å3_per_atom": 16.43, "magnetic_order": "none", "formation_energy_with_spin_orbit_eV_per_atom": -0.823, "band_gap_with_spin_orbit_eV": 0.0, "states_at_fermi_level_with_spin_orbit_per_eV_per_atom": 0.2, "dimensions_of_bonding": 3, "is_polar": false, "nearest_neighbours_Å": {"Rh–In": 2.77, "Sc–Ir": 2.77, "Sc–Rh": 2.77}, "neighbours": {"Sc": "4 Rh at 2.77 Å, 4 Ir at 2.77 Å and 6 In at 3.20 Å", "Rh": "4 In at 2.77 Å, 4 Sc at 2.77 Å and 6 Ir at 3.20 Å", "Ir": "4 Sc at 2.77 Å, 4 In at 2.77 Å and 6 Rh at 3.20 Å", "In": "4 Rh at 2.77 Å, 4 Ir at 2.77 Å and 6 Sc at 3.20 Å"}, "lowest_mixture_of_other_formulas": [{"formula": "ScIr2In", "space_group": "Fm-3m", "share_of_atoms": 0.5, "formation_energy_eV_per_atom": -0.734, "structure_is_from": "the Materials Project"}, {"formula": "ScRh2In", "space_group": "Fm-3m", "share_of_atoms": 0.5, "formation_energy_eV_per_atom": -0.926, "structure_is_from": "the Materials Project"}], "energy_above_that_mixture_meV_per_atom": -7}, "structure": {"cell": {"a": 6.407}, "sites": [["Sc", "4a", 0, 0, 0], ["Rh", "4c", 0.25, 0.25, 0.25], ["Ir", "4d", 0.75, 0.75, 0.75], ["In", "4b", 0.5, 0.5, 0.5]], "relaxed_in": "r²SCAN", "before_relaxation": {"source": "a calculated one from the Open Quantum Materials Database", "space_group": "F-43m", "cell": {"a": 6.457}, "sites": [["Sc", "4a", 0, 0, 0], ["Rh", "4c", 0.25, 0.25, 0.25], ["Ir", "4d", 0.75, 0.75, 0.75], ["In", "4b", 0.5, 0.5, 0.5]]}}, "notes_on_the_results": {"notes": ["The formation energy is relative to hcp Sc (ferromagnetic in r²SCAN, unlike the real metal; the moments lower it by about 40 meV per atom), fcc Rh, fcc Ir and tetragonal In.", "No lower state came from starting with parallel spins.", "Its electrons could fill whole bands, but these overlap the next by at least 1.23 eV."]}, "run_times": {"relaxation_and_ground_state": ["The learned potential PET-MAD, first guess at the structure, which DFT may not use (4 atoms): 13 s on 4 vCPUs (AMD EPYC).", "Our DFT code, r²SCAN single point, 4 runs (4 atoms): from 7 s (8×8×8 k-mesh, light settings) to 12 s (5×5×5 k-mesh, spin-polarised) on 4 vCPUs (AMD EPYC), summing to 35 s.", "Our DFT code, r²SCAN relaxation, 2 runs (4 atoms): 10 s (8×8×8 k-mesh, 4 steps) and 14 s (15×15×15 k-mesh, 2 steps) on 4 vCPUs (AMD EPYC).", "Our DFT code, r²SCAN single point with band energies (4 atoms, 9×9×9 k-mesh, bands at 132 k-points): 9 s on 4 vCPUs (AMD EPYC).", "Our DFT code, r²SCAN single point with density of states (4 atoms, 13×13×13 k-mesh): 12 s on 4 vCPUs (AMD EPYC).", "Our DFT code, r²SCAN+SOC single point with density of states (4 atoms, 13×13×13 k-mesh): 11 s on 16 vCPUs (AMD EPYC).", "Together these used 9.1 vCPU-minutes."]}}